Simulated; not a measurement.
{"formula": "Cs3TlMn2Br8", "space_group": "P-3m1", "property": "relaxed structure and formation energy", "method": {"name": "r²SCAN+U+rVV10 (U = 1.7 eV on Mn)", "program": "our DFT code", "known_error": "On oxides and halides with a U in our tests, it missed measured formation enthalpies by 0.03 eV per atom and volumes by 2% on average. Its competing phases and elements may have used any of our builds. Put on one zero, their energies agreed within 0.13 meV per atom in nine of ten, but about one magnetic run in fifty ended in another state."}, "notes": ["A learned potential took the relaxation's first steps, and DFT finished it. No distortion of lower symmetry was looked for, except any that an order of spins or orbitals brings, so the crystal may be unstable against one.", "The values with spin–orbit coupling rest on a further run, with no atom moved and the spins started along c. All the others leave it out. In our tests on six compounds, our DFT code and VASP differed by 0.01 eV per atom on average in the coupling's effect on the formation energy.", "The hull is built from a list of measured and predicted phases of these elements, in the same method. Most of those were relaxed by a learned potential and then loosely by DFT, which in a few left the potential's cell as it was.", "The energies of the metals with a U, and of O₂, F₂ and Cl₂, each have a shift that is fitted to measured formation enthalpies.", "A label such as Cs1 counts that element's sites, in the structure's order.", "The formation energy is relative to bcc Cs, hcp Tl, Mn's fitted energy and solid Br₂.", "Our list of phases has no other structure of this formula, so none was compared.", "In our tests on five chlorides and bromides, the gap in r²SCAN with a U was up to 1.5 eV too narrow.", "With spin–orbit coupling a gap in r²SCAN+U+rVV10 is usually too narrow, so it needn't be nearer the real one than the gap without.", "r²SCAN+U+rVV10 can choose the wrong magnetic order, or give one to a crystal that really has none."], "structure": {"cell": {"a": 7.866, "c": 10.251}, "sites": [["Cs", "1a", 0, 0, 0], ["Cs", "2d", "1/3", "2/3", 0.3914], ["Tl", "1b", 0, 0, 0.5], ["Mn", "2d", "1/3", "2/3", 0.8177], ["Br", "2d", "1/3", "2/3", 0.0558], ["Br", "6i", 0.1689, 0.8311, 0.7064]], "relaxed_in": "r²SCAN+U+rVV10 (U = 1.7 eV on Mn)", "before_relaxation": {"source": "a calculated one from the Alexandria database", "space_group": "P-3m1", "cell": {"a": 8.231, "c": 10.317}, "sites": [["Cs", "1a", 0, 0, 0], ["Cs", "2d", "1/3", "2/3", 0.3767], ["Tl", "1b", 0, 0, 0.5], ["Mn", "2d", "1/3", "2/3", 0.8018], ["Br", "2d", "1/3", "2/3", 0.0375], ["Br", "6i", 0.173, 0.827, 0.7001]]}}, "values": {"formation_energy_eV_per_atom": -1.525, "energy_above_hull_meV_per_atom": 79, "band_gap_eV": 3.93, "gap_is_direct": false, "least_direct_gap_eV": 4.0, "density_g_per_cm3": 4.09, "volume_Å3_per_atom": 39.23, "magnetic_order": "antiferromagnetic", "kind_of_order_is_decided_in_this_method": true, "net_moment_μB_per_formula_unit": 0.0, "formation_energy_with_spin_orbit_eV_per_atom": -1.51, "band_gap_with_spin_orbit_eV": 3.64, "dimensions_of_bonding": 3, "is_polar": false, "nearest_neighbours_Å": {"Mn–Br": 2.44, "Tl–Br": 3.13, "Cs–Br": 3.44}, "neighbours": {"Cs1": "6 Br at 3.79 Å", "Cs2": "10 Br (1 at 3.44, 3 at 3.93 and 6 at 4.06 Å)", "Tl": "6 Br at 3.13 Å [TlBr₆ octahedron, angles 79 to 101°]", "Mn": "4 Br (1 at 2.44 and 3 at 2.51 Å) [MnBr₄ tetrahedron, angles 101 to 117°]", "Br1": "1 Mn at 2.44 Å and 1 Cs at 3.44 Å", "Br2": "1 Mn at 2.51 Å, 1 Tl at 3.13 Å (Mn–Br–Tl 164°) and 4 Cs (1 at 3.79, 1 at 3.93 and 2 at 4.06 Å)"}, "lowest_mixture_of_other_formulas": [{"formula": "CsMnBr3", "space_group": "P6_3/mmc", "share_of_atoms": 0.714, "formation_energy_eV_per_atom": -1.643, "structure_is_from": "the Materials Project"}, {"formula": "CsBr", "space_group": "Pm-3m", "share_of_atoms": 0.143, "formation_energy_eV_per_atom": -2.06, "structure_is_from": "the Materials Project"}, {"formula": "TlBr", "space_group": "Pm-3m", "share_of_atoms": 0.143, "formation_energy_eV_per_atom": -0.954, "structure_is_from": "the Materials Project"}], "energy_above_that_mixture_meV_per_atom": 79}, "notes_on_the_results": {"notes": ["Through its 6 Br, Tl shares corners with 6 Mn. Through its 4 Br, Mn shares corners with 3 Tl. That count leaves out Cs.", "Occupations of the d shells' natural orbitals, out of 1 for each spin, with U = 1.7 eV on Mn: Mn, majority 1.00 × 2, 0.99 × 3 and minority 0.08 × 3, 0.03 × 2.", "The band gap is indirect, from K to L. The least direct gap lies at M."]}, "run_times": {"relaxation_and_ground_state": ["The learned potential PET-OMat, first guess at the structure, which DFT may not use (14 atoms): 9 s on 4 vCPUs (AMD EPYC).", "Our DFT code, r²SCAN+U+rVV10 single point, 5 runs (14 atoms, spin-polarised): from 17 s (36 k-points, light settings) to 27 s (18 k-points) on 4 vCPUs (Intel Xeon), summing to 1.7 min.", "Our DFT code, r²SCAN+U+rVV10 single point, 6 runs (28 atoms, spin-polarised, light settings): from 6 s (18 k-points) to 19 s (16 k-points) on 16 vCPUs, summing to 79 s.", "Our DFT code, r²SCAN+U+rVV10 relaxation, 3 runs (14 atoms, spin-polarised): from 9 s (100 k-points, 2 steps) to 24 s (18 k-points, 8 steps) on 16 vCPUs, summing to 49 s.", "Our DFT code, r²SCAN+U+rVV10 single point with band energies, 3 runs (14 atoms, spin-polarised): from 6 s (18 k-points, bands at 10 k-points) to 41 s (100 k-points, bands at 45 k-points) on 16 vCPUs, summing to 84 s.", "Our DFT code, r²SCAN+U+rVV10+SOC single point with band energies, 2 runs (14 atoms, 18 k-points): 24 s (bands at 10 k-points) and 31 s (with a search for the band edges over many further k-points) on 16 vCPUs (Intel Xeon).", "Together these used 79 vCPU-minutes."]}}